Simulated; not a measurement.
{"formula": "Y3CuAl2", "space_group": "P4/mmm", "property": "Bader charges", "method": {"name": "r²SCAN, with Bader's analysis of the density", "program": "our DFT code", "known_error": "In our tests on over 100 crystals, our DFT code's and VASP's mean charges of an element differed by 0.01 e in the median, and by about 0.3 e at most, in perchlorates, where our DFT code's match a calculation with all the electrons."}, "notes": ["Sites are numbered by element in the order of the structure's list, and are given only where an element's atoms differ by 0.05 e or more.", "A Bader charge is not an oxidation state: in a salt it's usually smaller, and in an alloy it also counts how the atoms share the space.", "Our own script averages the atoms' charges, and gives any maximum of the density on a bond between two like atoms of a non-metal or metalloid to those atoms.", "Electrons between the atoms, as in an electride, count as an atom's unless the density has a maximum there."], "values": {"mean_charges_e": {"Y": 1.41, "Cu": -1.45, "Al": -1.4}, "charges_of_unlike_sites_e": {"Y1": 1.35, "Y2": 1.45}, "mean_basin_volumes_Å3": {"Y": 17.4, "Cu": 24.6, "Al": 29.6}}, "structure": {"cell": {"a": 3.465, "c": 11.323}, "sites": [["Y", "1a", 0, 0, 0], ["Y", "2g", 0, 0, 0.347], ["Cu", "1d", 0.5, 0.5, 0.5], ["Al", "2h", 0.5, 0.5, 0.1746]], "relaxed_in": "r²SCAN", "starting_structure": "a calculated one from the Alexandria database"}, "ground_state": {"method": "r²SCAN", "program": "our DFT code", "energy_above_hull_meV_per_atom": 46, "magnetic_order": "none"}, "run_times": {"this_property": ["Our DFT code, r²SCAN single point with Bader charges (6 atoms, 588 k-points): 12 s on 4 vCPUs (AMD EPYC)."]}}